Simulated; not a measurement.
{"formula": "LaMnPoO6", "space_group": "C2/c", "property": "relaxed structure and formation energy", "method": {"name": "r²SCAN+U (U = 1.7 eV on Mn)", "program": "our DFT code", "known_error": "On oxides and halides with a U in our tests, it missed measured formation enthalpies by 0.03 eV per atom and volumes by 1% on average."}, "notes": ["DFT took every step of the relaxation. No distortion of lower symmetry was looked for, except any that an order of spins or orbitals brings, so the crystal may be unstable against one.", "The values with spin–orbit coupling rest on a further run, with no atom moved and the spins started along c. All the others leave it out. In our tests on six compounds, our DFT code and VASP differed by 0.01 eV per atom on average in the coupling's effect on the formation energy.", "The hull is built from a list of measured and predicted phases of these elements, in the same method. Most of those were relaxed by a learned potential and then loosely by DFT, which in a few left the potential's cell as it was.", "The energies of the metals with a U, and of O₂, F₂ and Cl₂, each have a shift that is fitted to measured formation enthalpies.", "The density takes Po's mass number as 209.", "A label such as O1 counts that element's sites, in the structure's order.", "Nearly all the compounds of Po from which the hull is built are copies of like elements' compounds, so a missing competing phase is likelier than usual.", "Polonium has no stable isotope, so this crystal is radioactive.", "Its gap is called direct or indirect in the zone of the magnetic cell, which is twice as large as the crystal's primitive cell and folds its bands.", "In our tests on oxides, the gap in r²SCAN with a U missed measured ones by 0.5 eV on average, and was about as often too wide as too narrow.", "r²SCAN+U can choose the wrong magnetic order, or give one to a crystal that really has none.", "With a U, an order of the d orbitals can distort a crystal far more than it really does."], "caution": "Some of these results are doubtful; see the notes after them.", "structure": {"cell": {"a": 5.476, "b": 9.006, "c": 10.475, "beta": 91.78}, "sites": [["La", "4a", 0, 0, 0], ["Mn", "4e", 0, 0.3268, 0.25], ["Po", "4e", 0, 0.6648, 0.25], ["O", "8f", 0.1313, 0.4863, 0.3553], ["O", "8f", 0.1721, 0.1911, 0.8672], ["O", "8f", 0.1807, 0.1787, 0.3509]], "relaxed_in": "r²SCAN+U (U = 1.7 eV on Mn)", "before_relaxation": {"source": "a guess, made by putting other elements into another crystal's structure, with its cell estimated from like compounds, by learned potentials and a fit to DFT's volumes", "left_out_as_compressed": true, "compared_with": "the relaxed cell, which is over 3% larger"}}, "values": {"formation_energy_eV_per_atom": -2.027, "energy_above_hull_meV_per_atom": 101, "band_gap_eV": 0.89, "gap_is_direct": true, "least_direct_gap_eV": 0.89, "density_g_per_cm3": 6.42, "volume_Å3_per_atom": 14.34, "magnetic_order": "antiferromagnetic", "kind_of_order_is_decided_in_this_method": true, "net_moment_μB_per_formula_unit": 0.0, "formation_energy_with_spin_orbit_eV_per_atom": -1.947, "band_gap_with_spin_orbit_eV": 0.93, "dimensions_of_bonding": 3, "is_polar": false, "nearest_neighbours_Å": {"Mn–O": 1.94, "Po–O": 2.0, "La–O": 2.42}, "neighbours": {"La": "6 O (2 at 2.42, 2 at 2.47 and 2 at 2.49 Å) [LaO₆ octahedron, angles 86 to 94°]", "Mn": "6 O (2 at 1.94, 2 at 1.95 and 2 at 2.21 Å) [MnO₆ octahedron, uneven bonds, angles 81 to 94°]", "Po": "6 O (2 at 2.00 and 4 at 2.07 Å) [PoO₆ octahedron, angles 78 to 99°]", "O1": "1 Mn at 1.94 Å, 1 Po at 2.07 Å (Mn–O–Po 99°) and 1 La at 2.49 Å", "O2": "1 Po at 2.00 Å, 1 Mn at 2.21 Å and 1 La at 2.42 Å", "O3": "1 Mn at 1.95 Å, 1 Po at 2.07 Å (Mn–O–Po 101°) and 1 La at 2.47 Å"}, "shortest_distances_of_other_pairs_Å": {"Mn–Po": 3.04, "La–Mn": 3.94, "La–Po": 4.0}, "lowest_mixture_of_other_formulas": [{"formula": "La4Mn6O19", "space_group": "I23", "share_of_atoms": 0.537, "formation_energy_eV_per_atom": -2.544, "structure_is_by_analogy": true}, {"formula": "PoO2", "space_group": "Pbca", "share_of_atoms": 0.278, "formation_energy_eV_per_atom": -1.189, "structure_is_by_analogy": true}, {"formula": "La2PoO6", "space_group": "P2_12_12_1", "share_of_atoms": 0.167, "formation_energy_eV_per_atom": -2.592, "structure_is_by_analogy": true}, {"formula": "O2", "share_of_atoms": 0.018}], "energy_above_that_mixture_meV_per_atom": 101}, "notes_on_the_results": {"notes": ["The crystal's relaxation began in space group P-31c with 18 atoms in the primitive cell, and didn't keep that symmetry.", "Through its 6 O, La shares corners with 6 Mn and 6 Po. Through its 6 O, Mn shares edges with 3 Po, and corners with 6 La. Through its 6 O, Po shares edges with 3 Mn, and corners with 6 La.", "The formation energy is relative to double hcp La, Mn's fitted energy, simple cubic Po and O₂'s fitted energy.", "The PoO₂ in the mixture lies 73 meV per atom below a measured form, which is in space group Fm-3m (COD 1534201).", "No other structure of this formula was found to lie lower.", "Occupations of the d shells' natural orbitals, out of 1 for each spin, with U = 1.7 eV on Mn: Mn, majority 0.99 × 3, 0.98, 0.45 and minority 0.25, 0.15, 0.08, 0.07, 0.06.", "The electrons with a U may settle in several states, and this is the lowest that a search found in this cell. The orbitals with a U have less symmetry than the starting structure, and the atoms were free to follow.", "Spin–orbit coupling changes the gap by at most a third, and on average narrows the direct gaps by under a third of the least one, so the bands are taken not to be inverted by it. Its band edges weren't searched for again with spin–orbit coupling, so its gap with that may be too wide."]}, "run_times": {"relaxation_and_ground_state": ["Our DFT code, r²SCAN+U single point, 12 runs (spin-polarised): from 28 s (18 atoms, 40 k-points) to 2.2 min (18 atoms, 48 k-points, light settings) on 4 vCPUs, summing to 13 min.", "Our DFT code, r²SCAN+U single point, 13 runs (spin-polarised): from 20 s (36 atoms, 24 k-points, light settings) to 2.0 min (36 atoms, 72 k-points) on 16 vCPUs, summing to 9.8 min.", "Our DFT code, r²SCAN+U search for the lowest filling of the orbitals, 3 runs (spin-polarised, light settings): from 28 s to 3.0 min (both of those: 18 atoms, 12 k-points) on 4 vCPUs, summing to 4.0 min.", "Our DFT code, r²SCAN+U relaxation, 4 runs (18 atoms, 75 k-points, spin-polarised): from 63 s (8 steps) to 12 min (25 steps) on 16 vCPUs, summing to 17 min.", "Our DFT code, r²SCAN+U single point with band energies, 3 runs (36 atoms, spin-polarised): from 29 s (24 k-points, bands at 11 k-points) to 3.2 min (72 k-points, bands at 93 k-points) on 16 vCPUs (Intel Xeon), summing to 4.6 min.", "Our DFT code, r²SCAN+U+SOC single point with band energies (36 atoms, 24 k-points, bands at 11 k-points): 10 min on 16 vCPUs (Intel Xeon).", "Together these used 12 vCPU-hours."]}}